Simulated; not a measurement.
{"formula": "ZnTi2Sn2O7", "space_group": "C2/c", "property": "refractive index and optical absorption", "method": {"name": "r²SCAN+rVV10 by independent particles, moved to HSE06's gap, without excitons, local fields, phonons or spin–orbit coupling", "program": "dft", "known_error": "In our tests on 54 crystals with direct gaps over 1.2 eV, it missed the refractive index measured below the gap by 3% on average, while Abbe numbers were about a quarter too high, and absorption near the edge was often only half the measured."}, "notes": ["Local fields would lower the index and the absorption most for light polarised perpendicular to its layers. In our tests on four layered semiconductors, that index less the one within the layers was 0.2 to 0.6 too high, so a large birefringence may be half the real one, and a small one many times too small or of the wrong sign.", "The onsets share the error of HSE06's gap. In our tests on 25 oxides of early transition metals to which it gave 2 to 4 eV, HSE06 missed the measured gap, mostly an edge of absorption, by 0.4 eV on average, and was usually too wide.", "Coordinates of k are in the reciprocal axes of the conventional cell.", "The remaining notes are on the crystal's structure and ground state.", "In a wide-gap oxide of Ti, V, Nb, Ta, Mo or W, the gap in r²SCAN+rVV10 is typically 0 to 15% below the measured edge of absorption, by our tests."], "values": {"refractive_index_at_long_wavelengths": 2.09, "electronic_permittivity": 4.36, "refractive_index_at_589_nm": 2.16, "refractive_index_at_589_nm_by_polarisation": {"at 53° from c": 2.09, "at 31° from a": 2.18, "along b": 2.22}, "birefringence_at_long_wavelengths": 0.117, "birefringence_at_589_nm": 0.134, "abbe_number": 20, "onset_of_direct_absorption_at_1_per_μm_eV": 4.24, "onset_above_band_gap_eV": 0.4, "onset_of_direct_absorption_at_10_per_μm_eV": 4.34, "direct_absorption_at_589_nm_per_μm": 0, "efficiency_of_an_ideal_solar_cell_0.5_μm_thick_by_direct_absorption_percent": 0.0}, "structure": {"cell": {"a": 8.913, "b": 10.092, "c": 9.061, "beta": 112.84}, "sites": [["Zn", "4e", 0, 0.2312, 0.25], ["Ti", "8f", 0.1151, 0.2123, 0.6276], ["Sn", "8f", 0.2199, 0.5111, 0.4766], ["O", "4e", 0, 0.8331, 0.25], ["O", "8f", 0.0564, 0.1206, 0.4395], ["O", "8f", 0.1185, 0.3855, 0.5917], ["O", "8f", 0.18, 0.3565, 0.2856]], "relaxed_in": "r²SCAN+rVV10", "starting_structure": "a calculated one from the Alexandria database"}, "ground_state": {"method": "r²SCAN+rVV10", "program": "dft", "energy_above_hull_meV_per_atom": 161, "magnetic_order": "none"}, "notes_on_the_results": {"notes": ["Every transition is moved up by 0.72 eV, which makes the least direct gap 3.97 eV, as in HSE06. The band gap in HSE06 is 3.84 eV, and without phonons nothing is absorbed between the two.", "The transition across r²SCAN+rVV10's least direct gap, at the zone-boundary point k = (0, 1, 0), is forbidden or nearly so: its Kane energy 2|p|²/m is under 0.01 eV. The first transition at that point whose mean Kane energy is 1 eV or more lies 0.62 eV higher.", "Some polarisation reaches 1 per μm at 4.17 eV, and at 4.30 eV all of them do, a spread of 0.13 eV. The first polarisation lies along b and the last nearly perpendicular to the bc plane, 90° apart.", "Up to 11 eV, the mean ε₂, smoothed by 0.1 eV, has a peak of 6.3 at 7.3 eV."]}, "run_times": {"this_property": ["HSE06 single point with band energies (24 atoms, 18 k-points, bands at 5 k-points): 36 s on 16 vCPUs (AMD EPYC).", "r²SCAN+rVV10 single point with independent-particle optics (24 atoms, 45 k-points, 204 bands, k·p interpolation between the k-points): 38 s on 16 vCPUs (AMD EPYC).", "r²SCAN+rVV10 single point with independent-particle optics (24 atoms, 45 k-points, 1 k-point for the optics, 60 empty bands): 26 s on 16 vCPUs (AMD EPYC).", "Together these used 27 vCPU-minutes."]}}